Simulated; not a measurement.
{"material": "amorphous As₁₈Ge₁₄Ga₆Se₆₂", "family": "infrared chalcogenide glasses", "design": {"base": "Se", "second": "Ga", "second_percent": 6, "third": "As", "third_percent": 18, "fourth": "Ge", "fourth_percent": 14}, "nominal_atomic_percent": {"As": 18.0, "Ga": 6.0, "Ge": 14.0, "Se": 62.0}, "method": "One cell of this glass, which learned potentials quenched from the melt and DFT then relaxed. One cell's values scatter about the glass's. The melts were cooled under a load, which was chosen to bring six trial glasses near their measured densities. So fast a quench leaves more disorder than a real glass has, and the composition may really crystallise or unmix. VASP then calculated the cells in r²SCAN+rVV10 at one k-point, without spin. A learned potential proposes how the ions follow a strain or a field, and directions in which it slides are pinned. That can leave one cell's modulus a fifth too high. The moduli are Voigt's averages, an upper bound. Neighbours are counted within 0.4 Å of the sum of their covalent radii but not across four-membered rings, and their means are over the atoms. The mean bond length averages each kind of bond's median. The formation energy is from the elements' crystals and molecules, with no correction. The electrons' responses are plain r²SCAN's. The spectrum is of independent electrons on a finer mesh, with the empty bands raised by HSE06's shift. Tauc's line is fitted where α is 100,000 to 400,000 per cm. The index is at 1550 nm, from that spectrum alone. The index leaves out the defects' absorption, below the Tauc gap or under 0.25 eV in r²SCAN. A nearly gapless cell's index can be a fifth from the others'.", "check_against_measurements": {"summary": "Against measurements on chalcogenide films and glasses, this method's mean error, and its root-mean-square error in a change, were: density 3% low and 4% (32 cases, and 1 with no value); Young's modulus 14% low and 20% (32 cases); index 7% high and 11% (18 cases); dielectric constant κ 4% high and 24% (8 cases, and 2 with no value); Tauc gap 22% low and 29% (27 cases). Over amorphous materials of all sorts, they were 1% high and 2% for 50 bond lengths, and 1% high and 13% for 53 coordination numbers. Between like materials the Tauc gap did no better than predicting no change. There were too few cases to judge dielectric constant κ. No formation energy or thermal conductivity was compared.", "properties": {"density": {"bar": "met", "least_change_taken_as_resolved": "10%"}, "Young's modulus": {"bar": "missed, with an error in a change of 20%, against a bar of 13% and 44% for predicting no change", "least_change_taken_as_resolved": "22%"}, "refractive index": {"bar": "missed, with an error in a change of 11%, against a bar of 3.5% and 22% for predicting no change", "least_change_taken_as_resolved": "13%"}, "mean bond length": {"bar": "missed, with an error in a change of 2.7% among films, against a bar of 2% and 22% for predicting no change", "least_change_taken_as_resolved": "4%"}, "mean coordination number": {"bar": "missed, with an error in a change of 13% (15% among films), against a bar of 10% and 69% for predicting no change", "least_change_taken_as_resolved": "17%"}}, "failed": {"Tauc gap, between like materials": "an error in a change of 29%, against a bar of 9% and 24% for predicting no change"}}, "atoms_in_the_cell": {"As": 18, "Ga": 6, "Ge": 14, "Se": 62}, "density_g_per_cm3": 4.413, "youngs_modulus_gpa": 18.814, "mean_coordination": 2.62, "mean_bond_length_angstrom": 2.403, "formation_energy_ev_per_atom": -0.184, "bulk_modulus_gpa": 14.926, "shear_modulus_gpa": 7.293, "failures": [], "structure_from_the_learned_potential": {"cubic_cell_side_angstrom": 14.185, "positions_angstrom": {"As": [[6.941, 0.484, 6.765], [3.97, 10.714, 6.907], [6.071, 8.206, 5.099], [2.158, 4.16, 0.892], [9.944, 9.697, 7.354], [13.117, 6.698, 9.373], [8.245, 3.968, 0.678], [10.871, 12.349, 3.968], [5.845, 13.443, 1.884], [7.342, 11.398, 13.841], [13.132, 13.266, 4.222], [10.533, 7.13, 13.275], [12.422, 3.096, 1.811], [0.325, 7.001, 3.176], [5.819, 9.413, 13.922], [2.258, 9.32, 5.808], [1.277, 2.159, 3.911], [9.195, 6.375, 5.643]], "Ga": [[1.194, 0.624, 10.356], [8.271, 4.067, 11.162], [9.937, 0.588, 9.675], [11.612, 2.406, 5.286], [0.537, 3.724, 7.841], [5.476, 3.733, 13.05]], "Ge": [[13.4, 12.204, 12.285], [8.631, 0.762, 3.754], [8.19, 12.421, 8.983], [5.391, 5.263, 9.734], [8.397, 7.325, 2.429], [3.6, 13.577, 5.44], [2.684, 1.119, 12.955], [13.331, 9.861, 3.894], [3.23, 2.957, 9.774], [11.572, 9.422, 10.763], [0.346, 12.899, 1.102], [11.437, 3.336, 9.417], [2.316, 9.69, 13.284], [2.298, 6.494, 8.079]], "Se": [[13.769, 11.397, 5.619], [2.032, 7.309, 13.09], [7.453, 6.131, 10.344], [2.39, 0.019, 3.499], [11.994, 10.104, 8.54], [6.819, 6.102, 5.991], [5.345, 3.311, 8.475], [2.485, 13.256, 14.05], [3.708, 0.627, 10.835], [1.88, 4.983, 6.315], [4.626, 11.55, 4.727], [3.704, 7.554, 4.99], [12.866, 13.915, 13.763], [9.115, 2.955, 9.08], [12.998, 7.757, 4.914], [1.358, 1.507, 8.098], [12.79, 0.518, 6.103], [4.86, 1.329, 5.865], [12.732, 4.079, 3.938], [11.998, 5.134, 10.835], [12.085, 1.343, 10.428], [9.809, 4.704, 13.038], [8.936, 8.402, 0.371], [7.102, 2.302, 12.16], [7.665, 13.161, 4.984], [3.843, 10.172, 0.854], [13.448, 4.899, 0.456], [9.234, 2.575, 5.168], [13.504, 8.117, 11.297], [3.966, 4.864, 11.621], [9.376, 8.392, 4.31], [5.207, 9.248, 11.595], [4.44, 7.178, 8.717], [0.419, 12.533, 10.297], [12.797, 6.882, 1.436], [3.266, 10.559, 11.292], [6.017, 13.016, 8.208], [6.013, 13.373, 13.66], [2.743, 4.004, 3.177], [0.801, 2.248, 12.108], [0.115, 10.507, 13.803], [2.526, 12.627, 7.353], [6.941, 1.447, 2.262], [1.049, 9.238, 2.613], [0.992, 5.316, 9.791], [12.319, 4.001, 7.292], [6.365, 5.337, 0.383], [10.008, 7.324, 7.709], [11.704, 10.724, 2.376], [6.066, 7.677, 2.734], [1.292, 8.615, 7.956], [7.469, 11.647, 2.058], [9.311, 5.145, 2.495], [8.166, 10.041, 8.954], [9.92, 13.407, 7.713], [4.075, 2.341, 0.295], [10.446, 14.159, 2.433], [2.972, 6.465, 0.934], [0.245, 1.681, 1.778], [11.227, 11.317, 12.09], [8.477, 13.501, 11.059], [9.586, 8.207, 11.337]]}}, "structure_relaxed_by_dft": {"cubic_cell_side_angstrom": 14.244, "positions_angstrom": {"As": [[6.953, 0.498, 6.749], [4.022, 10.714, 6.93], [6.105, 8.221, 5.161], [2.253, 4.225, 0.938], [10.01, 9.752, 7.391], [13.206, 6.763, 9.36], [8.305, 3.977, 0.685], [10.92, 12.42, 4.003], [5.951, 13.485, 1.979], [7.362, 11.466, 13.853], [13.172, 13.345, 4.243], [10.602, 7.16, 13.319], [12.554, 3.029, 1.77], [0.354, 7.008, 3.193], [5.854, 9.416, 14.01], [2.291, 9.348, 5.822], [1.357, 2.117, 3.876], [9.258, 6.391, 5.649]], "Ga": [[1.14, 0.672, 10.369], [8.275, 4.101, 11.247], [9.935, 0.625, 9.7], [11.678, 2.401, 5.313], [0.52, 3.763, 7.843], [5.499, 3.764, 13.11]], "Ge": [[13.485, 12.29, 12.331], [8.695, 0.823, 3.775], [8.211, 12.498, 9.011], [5.389, 5.277, 9.82], [8.455, 7.357, 2.433], [3.617, 13.597, 5.458], [2.63, 1.167, 12.98], [13.374, 9.904, 3.881], [3.189, 3.005, 9.824], [11.644, 9.485, 10.829], [0.341, 12.961, 1.091], [11.467, 3.39, 9.423], [2.318, 9.699, 13.384], [2.319, 6.52, 8.101]], "Se": [[13.817, 11.44, 5.611], [1.817, 7.33, 13.321], [7.431, 6.175, 10.473], [2.403, 14.173, 3.499], [12.055, 10.137, 8.582], [6.877, 6.097, 5.996], [5.343, 3.311, 8.571], [2.428, 13.326, 13.99], [3.683, 0.692, 10.875], [1.877, 5.026, 6.317], [4.689, 11.59, 4.759], [3.734, 7.576, 5.018], [12.881, 13.978, 13.823], [9.127, 3.017, 9.134], [13.119, 7.797, 4.947], [1.366, 1.546, 8.108], [12.786, 0.494, 6.162], [4.849, 1.312, 5.857], [12.84, 4.0, 3.896], [12.027, 5.215, 10.809], [12.104, 1.382, 10.419], [9.876, 4.746, 13.069], [8.945, 8.387, 0.341], [7.113, 2.307, 12.232], [7.674, 13.249, 4.932], [3.869, 10.165, 0.882], [13.432, 4.933, 0.427], [9.296, 2.62, 5.205], [13.594, 8.169, 11.31], [3.95, 4.905, 11.711], [9.427, 8.417, 4.335], [5.13, 9.079, 11.718], [4.467, 7.182, 8.749], [0.4, 12.625, 10.317], [12.75, 6.785, 1.626], [3.299, 10.51, 11.382], [6.032, 13.108, 8.225], [5.936, 13.389, 13.8], [2.824, 4.005, 3.232], [0.738, 2.3, 12.144], [0.102, 10.563, 13.841], [2.577, 12.636, 7.383], [7.038, 1.516, 2.261], [1.033, 9.268, 2.606], [0.991, 5.345, 9.798], [12.358, 4.04, 7.281], [6.385, 5.309, 0.453], [10.097, 7.371, 7.691], [11.696, 10.747, 2.41], [6.126, 7.763, 2.781], [1.322, 8.648, 7.999], [7.563, 11.694, 2.032], [9.325, 5.163, 2.53], [8.246, 10.101, 9.005], [9.889, 13.52, 7.703], [4.019, 2.387, 0.291], [10.539, 0.023, 2.488], [3.156, 6.492, 0.89], [0.388, 1.682, 1.703], [11.317, 11.35, 12.188], [8.52, 13.556, 11.098], [9.665, 8.261, 11.377]]}}, "run_times": ["melt and quench on a learned NEP in LAMMPS, and an anneal on PET-MAD-S 1.6, 6 runs (100 atoms): 705 to 1,237 s each on 4 vCPUs (AMD EPYC, Intel Xeon).", "r²SCAN+rVV10 relaxation in VASP, 6 runs (100 atoms): 417 to 2,350 s each on 16 vCPUs (AMD EPYC, Intel Xeon).", "r²SCAN response to a field in VASP, 4 runs (100 atoms): 1,750 to 2,297 s each on 16 vCPUs (AMD EPYC, Intel Xeon).", "r²SCAN+rVV10 force constants in VASP, 4 runs (100 atoms): 417 to 1,041 s each on 16 vCPUs (AMD EPYC, Intel Xeon).", "r²SCAN+rVV10 elastic constants in VASP, 6 runs (100 atoms): 791 to 1,282 s each on 16 vCPUs (AMD EPYC, Intel Xeon).", "HSE06 levels in VASP, 4 runs (100 atoms): 172 to 358 s each on 16 vCPUs (AMD EPYC, Intel Xeon).", "r²SCAN optical spectrum in VASP, 4 runs (100 atoms): 404 to 641 s each on 16 vCPUs (AMD EPYC, Intel Xeon)."]}